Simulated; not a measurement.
{"film": "Ru", "face": "Ru(0001)", "precursor": "Ru(tmm)(CO)3", "co_reactants": ["O2", "CH3OH"], "abbreviations": {"tmm": "trimethylenemethane, C4H6"}, "about": "A calculated cycle of thermal atomic layer deposition (ALD), in growth on one face of the film itself, so it says nothing of nucleation on another material. Its values are calculated, and use a measurement only where they say so. The precursor and the process may never have been tried, and volatility wasn't calculated. * marks an adsorbed species, (g) a gas and (s) a solid. Formulas show which atoms are joined, and no multiple bonds.", "caveat": "In rev-vdW-DF2's tests of this slab with Cl, CO and an adatom, a finer k-mesh than the energies' moved an energy of adsorption by up to 0.01 eV (0.5%), a wider cell (where the site was the same) by 0.01 eV (0.6%), and more held layers by 0.07 eV (3.3%), where the percentages are of those energies' mean size.", "series": ["Thermal ALD on Ru(0001) with O2 and then CH3OH, in which the metal's precursor changes", "Thermal ALD on Ru(0001) from Ru(tmm)(CO)3, in which the co-reactant changes", "Thermal ALD from Ru(tmm)(CO)3 and O2 and then CH3OH, in which the film or its face changes"], "conditions": "Ru(tmm)(CO)3 at 10 Pa for 2 s, then O2 at 100 Pa for 10 s, then CH3OH at 100 Pa for 10 s, each followed by 5 s in vacuum.", "method": {"slab": "The slab was cut from the crystal at rev-vdW-DF2's lattice (a = 2.711, c = 4.276 Å), and is 6.4 Å thick, with its lowest 50% of atoms held.", "dft": "Plane-wave PAW DFT in our DFT code. Each adsorbed fragment and each step was calculated alone on a slab about 11 to 14 Å wide. Learned potentials proposed poses and paths, and rev-vdW-DF2 gave the structures and the adsorbates' harmonic vibrations. r²SCAN+rVV10, optB88-vdW and RPBE are single points on those. optB88-vdW is close kin to rev-vdW-DF2, so their agreement shows little. RPBE has no dispersion, and can leave a molecule unbound on those structures, which acts as a false barrier to its landing, so its kinetics means little for bulky precursors.", "network": "The steps were listed by rule: the loss of each ligand, the scissions of small fragments, chosen transfers of H and of ligands, and the ways to volatile products. A step outside that list may be faster. A metal complex or silane that any of our cycles doses is taken only in the pose in which it lands, even where a step makes it on the face. Some have a form that is lower by 0.2 to about 2 eV, so such a step can be far too slow. A larger ligand breaks down only by the one or two routes that a rough search with the learned potential PET-MAD found easiest, and takes H in one order. That choice matters: for one Ru precursor, adding other cycles' carbon fragments cut the growth 7 to 600 times, and the precursor's own deposition thousands of times.", "rates": "Harmonic transition-state theory, on the adsorbates' own modes less a saddle's lowest, with those under 50 cm⁻¹ raised to that, and ideal gases with their full entropy. There's no tunnelling, and equivalent paths count once. Diffusion and a molecule's landing in its adsorbed state are assumed to have no barrier. An atom joins or leaves a solid, with no barrier, as a bare adatom. On a flat face a lone one usually lies well above the solid, so the last ligand may leave more easily at a real step or island. A metal atom can also do so with one of the face's O, as at a kink, and in a further run with one halogen. Either can give etching, which may or may not be real. Where DFT's layers of a compound film's own elements, or of Al or Zn, gather into islands, atoms also pass straight between those and the solids, which can speed etching as well as growth, though a step's values are a lone adatom's. Other atoms first have to leave theirs.", "simulation": "Our own mean-field rate equations, with 15 sites a nm² and nothing fitted to measurements, ran from the clean face for up to 100 cycles. Residues can go on building up for thousands, so even a growth that isn't marked as still changing may later fall, or stop. By-products never return, one with a metal, Si or B but no C or H leaves no faster than its vapour pressure in that functional allows (where it isn't also a reactant, and the calculated solids and 100 Pa of O2 can make it up; RPBE's is often many powers of ten above the others', and can give false etching), and the face keeps its structure. In a cycle, residues stay on top and block the face, and a solid that their chemical potentials favour is only noted. The precursor was also run by itself, on the steps that all its cycles on this face share, and once more with its metal's carbides, nitrides, oxides and phosphides free to grow and one atomic layer of the film within reach. Any carbon of its own can also become graphite, with no barrier, in a third such run, and in no other. In those three its own O, and its N except on a nitride, are crowded as its other fragments are. No other solid has a surface of its own, so the model can miss the growth of an oxide that ends a real window. The cycles ended sooner only where they repeated exactly, or were very slow to integrate. Any others are marked as still changing if their deposit varied by over 5% plus 0.005 atoms a nm² in the last 30, unless they swing. A swing's mean can depend on the time steps. Bare foreign adatoms that are under 1e-20 a site name no solid, unless the face also holds islands of them, or bare carbon chains.", "crowding": "A fragment's binding weakens as in DFT's layers of it, or of one with the same two or more atoms other than H, and steeply beyond the densest, which a small cell can make too sharp for a large ligand. Any other, and NH3, is raised by the layer's spreading pressure times its van der Waals footprint, and if it's volatile by at most its binding. Any attraction in DFT's layers is left out, unless single atoms gather into islands. A gas with a calculated vapour pressure counts as volatile above 1e-4 Pa, a sharp switch that can itself start or stop the growth. Only this cycle's own layers lend their curves, so another cycle on this face may crowd the same fragment differently. A molecule that may lie on top of the layer takes almost no room, so one that evaporates slowly can pile up past a layer. A metal complex's saddle is raised as its reactants are, and any other by the mean of its two sides. There are no hydrogen bonds between unlike species, so NH3 and H2O are hindered too much. In 5678 of our rev-vdW-DF2 calculations of a fragment or a saddle in a layer of another, made after this rule was chosen, the mean rise was 0.52 eV, and 0.80 eV by this rule, whose mean error was 0.50 eV (77% of the rises' mean size). 40% of those layers were of O, CO, Cl or F, and 75% on pure metals. A full layer can jam, since a step's products need their whole size in it, which can give a false lack of growth. Growth can be very sensitive to those sizes: making one residue 7% smaller cut one cycle's a hundredfold, and giving fragments that differ only in H their own sizes, in place of one, moved some onsets by over 200 K, in several functionals alike. The model also assumes that H crowds only H, that bare metal atoms crowd only each other, that a co-reactant's own O, N, halogen, Si, B, Al or Zn species crowd only each other (but for O beside a halide or oxide precursor), and that all the rest crowd each other. In DFT's layers those groups do crowd each other. The assumption stands in for a real layer's defects and for reactions on top of it, so the groups' amounts can add up to more than a real face holds. One further run has a single group. Where a layer was calculated in two cells, and its lone fragment binds more strongly in the wider one than in the narrower, that gain is left out, as is any smaller repulsion."}, "checks_against_measurements": ["This model missed our pass mark against published processes (70% of each outcome right, and temperatures within 50 K, better than guessing their median and 75% in order). So did an earlier version, whose cases guided its changes. It ran at its own doses, on flat faces, and is fitted to no case, but wasn't built blind to any. Growth counted, self-limited or not, at any temperature that the paper tried, unless one foreign solid stayed favoured. The figures are rev-vdW-DF2's. Its new cases are too few for a pass. Of 6 processes that grew the metal, it grew it in 3, but all of those are just old cases with one more dose. In 6 that grew an oxide or a nitride, it grew no metal, but nothing else either. For 7 precursors, its temperatures of decomposition were a mean 219 K from the published ones (42% of the absolute temperature; +162 K with its sign), or 120 K (23%; +40 K) if their carbon can become graphite, against 85 K for guessing their median. Many of the published ones are only upper bounds, and one is disputed. On the old cases, which are no test of the changes, it grew the metal in 19 of the 24 that did (RPBE in 4, and rev-vdW-DF2 in 2 if every adsorbate crowds every other), and wrongly in 3 of the 11 that didn't. It was off by 78 K (16%; +58 K) in 18 lowest reported temperatures of growth, against 47 K for guessing, and by 267 K (50%; +255 K) in 8 of decomposition, or 126 K (24%; +37 K) with graphite, against 86 K. Temperatures outside 50 to 650 °C count as those ends, and without graphite 9 of the 15 precursors didn't decompose below 650 °C. Most of the processes that grew the metal burn the ligands of Ru, Rh or Ir, and none confirms the model's growth from a chloride, or of a silicide or an aluminide.", "Against the tabulated enthalpies of 26 whole reactions of 12 precursors (halides, carbonyls and RuO₄), for each molecule of precursor, the mean absolute error was 1.57 eV (47% of the mean size) in rev-vdW-DF2, 1.59 (47%) in r²SCAN+rVV10, 1.94 (57%) in optB88-vdW and 1.76 (52%) in RPBE. Every one was too far uphill in every method, so the methods' spread doesn't show this error. VASP repeated three of them in all but RPBE, and was a further 0.05 to 0.36 eV uphill (2% to 13% of the error). In rev-vdW-DF2, 93 differences between them of over 0.3 eV (5.1 on average) were 15% off, and 95% had the right sign. So rev-vdW-DF2 missed our pass mark (0.5 eV and 15%). For 3 that burn two precursors' ligands, the mean absolute error was 5.53 eV (8.9% of the mean size) in rev-vdW-DF2, 4.46 (7.1%) in r²SCAN+rVV10, 5.67 (9.1%) in optB88-vdW and 4.88 (7.8%) in RPBE. So rev-vdW-DF2 missed our pass mark (the same).", "Against 15 barriers of small molecules on Ru, Rh, Ir and NiAl, derived from measurements (three are those of functionals that match molecular beams, one of them RPBE), the mean absolute error was 0.41 eV (46% of the mean size) in rev-vdW-DF2, 0.50 (55%) in r²SCAN+rVV10, 0.35 (39%) in optB88-vdW and 0.16 (18%) in RPBE. On average rev-vdW-DF2 put the 7 from the gas 0.56 eV (77%) too low, the 5 splittings on the surface 0.29 eV (31%) too low and the 3 recombinations 0.28 eV (22%) too high. In rev-vdW-DF2, 29 differences between them of over 0.2 eV (0.87 on average) were 58% off, and 86% had the right sign. So rev-vdW-DF2 missed our pass mark (0.2 eV and 25%, with differences under 50% off and 85% right in sign). RPBE met it. Trends between faces are barely tested. No measured case had a halogen, a precursor or a large ligand, or was on Mo or a silicide.", "Against 9 binding energies of H, O and small molecules on Ru, Rh and Ir, derived from measurements, the mean absolute error was 0.33 eV (29% of the mean size) in rev-vdW-DF2, 0.49 (43%) in r²SCAN+rVV10, 0.33 (29%) in optB88-vdW and 0.29 (25%) in RPBE. In rev-vdW-DF2, all of them were too strong. RPBE's error is mostly that of NH₃ and two alkanes, which it binds too weakly or not at all. In rev-vdW-DF2, 7 differences between them of over 0.2 eV (0.61 on average) were 25% off, and 100% had the right sign. So rev-vdW-DF2 missed our pass mark (0.2 eV and 25%, with differences under 50% off and 85% right in sign). Trends between faces are barely tested. No measured case had a halogen, a precursor or a large ligand, or was on Mo or a compound."], "this_network": {"fragments": 73, "steps": {"with a saddle": 128, "with no saddle on their lowest proposed path": 3, "with an estimated top": 3}, "layers": 11}, "how_steps_are_given": "Each functional's list is the reaction energy and the barrier (electronic, in eV), and log10 of the rate constant per second at 200, 300 and 400 °C. All are for the bare face, and count from reactants that lie apart, so crowding changes them. A rate is the constant times each reactant's coverage, and a landing's is for one site at its dose's pressure. The bonds and the prefactor are rev-vdW-DF2's, and the prefactor goes with the electronic barrier at 300 °C. The lists of fastest steps rank only scissions, chosen transfers and desorption, and not additions or most other reverse steps, which may be faster.", "cycle": {"simulation": "rev-vdW-DF2's at 225 °C", "outcome": "self-limited growth", "its last cycle's balance for each Ru atom, to two figures, without traces but with side reactions, which an endless supply of gas can make huge": "Ru(tmm)(CO)3(g) + 7.5 CH3OH(g) + 5.5 O2(g) → Ru(s) + 7 CO2(g) + 7.4 CO(g) + 18 H2(g)", "route": "One closed route along that cycle's net flows, for one unit of Ru. Others run beside it, so its net reaction needn't be the balance. On balance this route takes up no CH3OH.", "net": {"reaction": "Ru(tmm)(CO)3(g) + 11/2 O2(g) → Ru(s) + 7 CO2(g) + 3 H2(g)", "electronic energy, and free energy at 200, 300 and 400 °C with each gas at 1 bar, in eV": {"rev-vdW-DF2": [-23.07, -25.12, -25.48, -25.84], "r²SCAN+rVV10": [-22.59, -24.65, -25.0, -25.37], "optB88-vdW": [-23.07, -25.13, -25.48, -25.84], "RPBE": [-22.64, -24.69, -25.05, -25.41]}, "agreement": "The functionals agree on the sign at 300 °C, where they differ by up to 0.48 eV, or 2% of its mean size.", "by_other_methods": {"about": "Enthalpy at 298 K, partly from measurement. The gases and the solid's free atoms are in each method, in Gaussians, with rev-vdW-DF2's vibrations. The atoms condense by their elements' measured enthalpies of sublimation (CRC Handbook, 2000), and a compound forms from its elements in rev-vdW-DF2. It has no spin–orbit coupling, whose lowering of a heavy atom would put deposition further downhill. No rate or simulation uses it. Against the tabulated enthalpies of 12 reductions of gaseous halides and oxides by H₂, the mean absolute error was 0.46 eV (20% of the mean size) in ωB97M-V, 0.55 (23%) in ωB97M(2) and 0.35 (15%) in CCSD(T). So ωB97M-V missed our pass mark (0.5 eV and 15%). On the 26 reactions by which the slabs' methods were checked, the mean absolute error was 0.72 eV (21% of the mean size) in ωB97M-V, 0.85 (25%) in ωB97M(2) and 0.32 (9.4%) in CCSD(T). On the 3 that burn ligands, the mean absolute error was 1.68 eV (2.7% of the mean size) in ωB97M-V, 1.68 (2.7%) in ωB97M(2) and 0.32 (2.1%) in CCSD(T) (on the 1 that gave a value). No scored case had Rh or Ir.", "enthalpy_at_25_°C_eV": {"CCSD(T)": -24.19, "ωB97M-V": -24.42, "ωB97M(2)": -23.72}}}, "doses": [{"dose": "Ru(tmm)(CO)3", "sum": "Ru(tmm)(CO)3(g) → Ru(s) + 4/3 CHCC* + 7/3 H2(g) + 3 CO*", "steps": [{"step": "Ru(tmm)(CO)3(g) → Ru(tmm)(CO)3*", "rev-vdW-DF2": [-3.4, 0.0, 3.7, 3.7, 3.6], "r²SCAN+rVV10": [-4.0, 0.0, 3.7, 3.7, 3.6], "optB88-vdW": [-3.22, 0.0, 3.7, 3.7, 3.6], "RPBE": [-1.07, 0.0, 3.7, 3.7, 3.6]}, {"step": "Ru(tmm)(CO)3* → Ru(CH2C(CH)CH2)(CO)3* + H*", "rev-vdW-DF2": [-0.92, 0.36, 10.1, 10.5, 10.9], "r²SCAN+rVV10": [-1.0, 0.38, 9.9, 10.4, 10.8], "optB88-vdW": [-0.76, 0.49, 8.8, 9.5, 10.0], "RPBE": [-0.58, 0.59, 7.6, 8.5, 9.2], "bonds_at_the_saddle": "C–H 1.55 Å", "log10_prefactor": 13.7}, {"step": "Ru(CH2C(CH)CH2)(CO)3* → Ru(CO)3* + CH2C(CH)CH2*", "note": "Its top isn't a converged saddle, but is held where a learned potential's was.", "rev-vdW-DF2": [-0.03, 0.51, 7.8, 8.9, 9.6], "r²SCAN+rVV10": [-0.03, 0.59, 7.0, 8.2, 9.0], "optB88-vdW": [-0.05, 0.41, 8.9, 9.8, 10.4], "RPBE": [-0.11, 0.17, 11.4, 11.8, 12.1], "log10_prefactor": 13.4}, {"step": "Ru(CO)3* → Ru(CO)2* + CO*", "note": "Its top isn't a converged saddle, but is held where a learned potential's was.", "rev-vdW-DF2": [-0.11, 0.21, 11.0, 11.3, 11.6], "r²SCAN+rVV10": [-0.18, 0.24, 10.7, 11.1, 11.4], "optB88-vdW": [-0.08, 0.23, 10.8, 11.2, 11.5], "RPBE": [-0.05, 0.26, 10.4, 10.9, 11.2], "log10_prefactor": 13.2}, {"step": "CH2C(CH)CH2* → CH2C(C)CH2* + H*", "rev-vdW-DF2": [-0.33, 0.27, 11.1, 11.5, 11.8], "r²SCAN+rVV10": [-0.38, 0.26, 11.2, 11.6, 11.8], "optB88-vdW": [-0.29, 0.3, 10.7, 11.2, 11.5], "RPBE": [-0.29, 0.3, 10.7, 11.2, 11.5], "bonds_at_the_saddle": "C–H 1.59 Å", "log10_prefactor": 13.8}, {"step": "CH2C(C)CH2* → CH2C(C)CH* + H*", "rev-vdW-DF2": [0.1, 0.64, 7.6, 8.6, 9.3], "r²SCAN+rVV10": [0.06, 0.63, 7.7, 8.7, 9.4], "optB88-vdW": [0.21, 0.74, 6.5, 7.7, 8.5], "RPBE": [0.19, 0.72, 6.8, 7.9, 8.7], "bonds_at_the_saddle": "C–H 1.65 Å", "log10_prefactor": 14.2}, {"step": "CH2C(C)CH* → CH2CC* + CH*", "rev-vdW-DF2": [-0.5, 0.8, 5.6, 7.0, 8.0], "r²SCAN+rVV10": [-0.6, 0.85, 5.0, 6.5, 7.6], "optB88-vdW": [-0.48, 0.77, 5.9, 7.2, 8.2], "RPBE": [-0.49, 0.66, 7.0, 8.2, 9.0], "bonds_at_the_saddle": "C–C 1.87 Å", "log10_prefactor": 14.0}, {"step": "Ru(CO)2* → Ru(CO)* + CO*", "rev-vdW-DF2": [0.18, 0.41, 9.1, 9.9, 10.5], "r²SCAN+rVV10": [0.25, 0.51, 8.0, 9.0, 9.7], "optB88-vdW": [0.07, 0.33, 10.0, 10.6, 11.1], "RPBE": [-0.23, 0.13, 12.1, 12.4, 12.6], "bonds_at_the_saddle": "Ru–O 3.27 Å", "log10_prefactor": 13.5}, {"step": "CH2CC* → CHCC* + H*", "rev-vdW-DF2": [-0.01, 0.69, 6.7, 7.8, 8.6], "r²SCAN+rVV10": [-0.09, 0.67, 7.0, 8.0, 8.8], "optB88-vdW": [0.07, 0.77, 5.9, 7.1, 8.0], "RPBE": [0.12, 0.8, 5.5, 6.8, 7.8], "bonds_at_the_saddle": "C–H 1.55 Å", "log10_prefactor": 13.9}, {"step": "Ru(CO)* → Ru* + CO*", "rev-vdW-DF2": [-0.19, 0.27, 10.0, 10.5, 10.9], "r²SCAN+rVV10": [-0.21, 0.27, 9.9, 10.5, 10.8], "optB88-vdW": [-0.22, 0.26, 10.1, 10.5, 10.9], "RPBE": [-0.22, 0.31, 9.6, 10.2, 10.6], "bonds_at_the_saddle": "Ru–C 2.84 Å", "log10_prefactor": 12.9}, {"step": "2 CH* → C2H2*", "times": "1/3", "rev-vdW-DF2": [0.42, 1.22, -0.2, 2.1, 3.7], "r²SCAN+rVV10": [0.53, 1.34, -1.6, 1.0, 2.7], "optB88-vdW": [0.45, 1.23, -0.4, 2.0, 3.6], "RPBE": [0.38, 1.17, 0.3, 2.5, 4.1], "bonds_at_the_saddle": "C–C 2.09 Å", "log10_prefactor": 12.8}, {"step": "C2H2* → CHC* + H*", "times": "1/3", "rev-vdW-DF2": [-0.07, 0.68, 7.3, 8.3, 9.1], "r²SCAN+rVV10": [-0.15, 0.65, 7.6, 8.6, 9.4], "optB88-vdW": [-0.02, 0.73, 6.7, 7.9, 8.8], "RPBE": [-0.01, 0.74, 6.6, 7.8, 8.7], "bonds_at_the_saddle": "C–H 1.59 Å", "log10_prefactor": 14.3}, {"step": "CHC* → C2* + H*", "times": "1/3", "rev-vdW-DF2": [0.48, 1.31, 0.7, 2.9, 4.5], "r²SCAN+rVV10": [0.42, 1.31, 0.7, 2.9, 4.5], "optB88-vdW": [0.52, 1.35, 0.3, 2.6, 4.2], "RPBE": [0.55, 1.37, 0.0, 2.4, 4.0], "bonds_at_the_saddle": "C–H 1.60 Å", "log10_prefactor": 14.4}, {"step": "C2* + CH* → CHCC*", "times": "1/3", "rev-vdW-DF2": [0.22, 1.22, -0.2, 2.1, 3.7], "r²SCAN+rVV10": [0.32, 1.34, -1.4, 1.1, 2.8], "optB88-vdW": [0.2, 1.21, 0.0, 2.2, 3.8], "RPBE": [0.18, 1.19, 0.1, 2.3, 3.9], "bonds_at_the_saddle": "C–C 2.40 Å", "log10_prefactor": 12.8}, {"step": "2 H* → H2*, with no saddle by assumption", "times": "7/3", "note": "Many starts of H2* fell apart as they relaxed on the learned potential PET-MAD, so the simulation lets it split and rejoin with no saddle, beside any path that has one. DFT didn't test that.", "reaction_energy_eV": {"rev-vdW-DF2": 0.71, "r²SCAN+rVV10": 0.77, "optB88-vdW": 0.67, "RPBE": 0.66}}, {"step": "H2* → H2(g)", "times": "7/3", "rev-vdW-DF2": [0.52, 0.52, 9.1, 9.9, 10.5], "r²SCAN+rVV10": [0.69, 0.69, 7.3, 8.5, 9.3], "optB88-vdW": [0.44, 0.44, 9.9, 10.6, 11.1], "RPBE": [0.28, 0.28, 11.6, 12.0, 12.3], "log10_prefactor": 14.5}, {"step": "Ru* → Ru(s)", "reaction_energy_eV": {"rev-vdW-DF2": -1.34, "r²SCAN+rVV10": -1.37, "optB88-vdW": -1.26, "RPBE": -1.24}}]}, {"dose": "O2", "sum": "4/3 CHCC* + 11/2 O2(g) + 3 CO* → 7 CO2(g) + 2/3 H2(g)", "steps": [{"step": "CHCC* → C2* + CH*", "times": "4/3", "rev-vdW-DF2": [-0.22, 1.0, 2.4, 4.2, 5.4], "r²SCAN+rVV10": [-0.32, 1.02, 2.2, 4.0, 5.3], "optB88-vdW": [-0.2, 1.01, 2.3, 4.1, 5.4], "RPBE": [-0.18, 1.01, 2.3, 4.1, 5.4], "bonds_at_the_saddle": "C–C 2.40 Å", "log10_prefactor": 13.0}, {"step": "O2(g) → O2*", "times": "11/2", "rev-vdW-DF2": [-1.0, 0.0, 5.2, 5.1, 5.1], "r²SCAN+rVV10": [-0.82, 0.0, 5.2, 5.1, 5.1], "optB88-vdW": [-1.02, 0.0, 5.2, 5.1, 5.1], "RPBE": [-0.36, 0.0, 5.2, 5.0, 4.7]}, {"step": "O2* → 2 O*, with no saddle by assumption", "times": "11/2", "note": "Many starts of O2* fell apart as they relaxed on the learned potential PET-MAD, so the simulation lets it split and rejoin with no saddle, beside any path that has one. DFT didn't test that.", "reaction_energy_eV": {"rev-vdW-DF2": -5.12, "r²SCAN+rVV10": -5.59, "optB88-vdW": -5.11, "RPBE": -4.73}}, {"step": "C2* + O* → CCO*", "times": "4/3", "rev-vdW-DF2": [0.15, 2.1, -9.1, -5.2, -2.5], "r²SCAN+rVV10": [0.38, 2.34, -11.6, -7.3, -4.2], "optB88-vdW": [0.06, 2.11, -9.2, -5.3, -2.5], "RPBE": [-0.3, 2.02, -8.3, -4.5, -1.9], "bonds_at_the_saddle": "C–O 1.78 Å", "log10_prefactor": 13.3}, {"step": "CCO* → CO* + C*", "times": "4/3", "rev-vdW-DF2": [-0.63, 0.38, 9.0, 9.6, 10.0], "r²SCAN+rVV10": [-0.81, 0.31, 9.7, 10.2, 10.6], "optB88-vdW": [-0.62, 0.43, 8.4, 9.2, 9.7], "RPBE": [-0.59, 0.44, 8.4, 9.1, 9.6], "bonds_at_the_saddle": "C–C 1.76 Å", "log10_prefactor": 13.0}, {"step": "CH* → C* + H*", "times": "4/3", "rev-vdW-DF2": [0.05, 0.84, 5.2, 6.6, 7.6], "r²SCAN+rVV10": [-0.04, 0.82, 5.4, 6.8, 7.8], "optB88-vdW": [0.11, 0.9, 4.6, 6.1, 7.2], "RPBE": [0.12, 0.9, 4.7, 6.2, 7.2], "bonds_at_the_saddle": "C–H 1.62 Å", "log10_prefactor": 14.1}, {"step": "C* + O* → CO*", "times": "8/3", "rev-vdW-DF2": [0.25, 2.28, -10.4, -6.1, -3.2], "r²SCAN+rVV10": [0.44, 2.51, -12.7, -8.1, -4.8], "optB88-vdW": [0.18, 2.3, -10.6, -6.3, -3.3], "RPBE": [-0.21, 2.21, -9.6, -5.5, -2.6], "bonds_at_the_saddle": "C–O 1.77 Å", "log10_prefactor": 13.9}, {"step": "CO* + O* → CO2*", "times": "7", "rev-vdW-DF2": [1.39, 1.67, -4.9, -1.8, 0.4], "r²SCAN+rVV10": [1.45, 1.85, -6.7, -3.3, -0.9], "optB88-vdW": [1.46, 1.68, -5.0, -1.9, 0.3], "RPBE": [1.5, 1.68, -4.9, -1.8, 0.3], "bonds_at_the_saddle": "O–C 1.69 Å", "log10_prefactor": 12.9}, {"step": "CO2* → CO2(g)", "times": "7", "rev-vdW-DF2": [0.5, 0.5, 10.9, 11.8, 12.4], "r²SCAN+rVV10": [0.74, 0.74, 8.3, 9.7, 10.6], "optB88-vdW": [0.45, 0.45, 11.4, 12.2, 12.8], "RPBE": [-0.37, 0.0, 13.0, 13.1, 13.1], "log10_prefactor": 16.2}, {"step": "2 H* → H2*, with no saddle by assumption", "times": "2/3", "values": "as above"}, {"step": "H2* → H2(g)", "times": "2/3", "values": "as above"}]}]}, "competing_reactions": {"fastest_steps_of_each_reactant_and_ligand": {"Ru(tmm)(CO)3*": [{"step": "Ru(tmm)(CO)3* → Ru(CH2C(CH)CH2)(CO)3* + H*", "values": "as above"}, {"step": "Ru(tmm)(CO)3* → Ru(tmm)(CO)2* + CO*", "rev-vdW-DF2": [-0.79, 0.26, 9.1, 9.7, 10.1], "r²SCAN+rVV10": [-0.8, 0.28, 8.9, 9.4, 9.9], "optB88-vdW": [-0.86, 0.24, 9.4, 9.9, 10.2], "RPBE": [-0.97, 0.3, 8.7, 9.3, 9.8], "bonds_at_the_saddle": "Ru–C 2.22 Å", "log10_prefactor": 11.9}, {"step": "Ru(tmm)(CO)3* → Ru(CO)3* + tmm*", "note": "Its top is the highest of several saddles.", "rev-vdW-DF2": [-1.14, 0.41, 8.4, 9.1, 9.6], "r²SCAN+rVV10": [-1.18, 0.39, 8.6, 9.3, 9.7], "optB88-vdW": [-1.15, 0.49, 7.6, 8.4, 9.0], "RPBE": [-1.01, 0.68, 5.6, 6.8, 7.6], "bonds_at_the_saddle": "Ru–C 2.17 Å", "log10_prefactor": 12.7}, {"step": "Ru(tmm)(CO)3* → Ru(tmm)(CO)3(g)", "rev-vdW-DF2": [3.4, 3.4, -18.3, -12.0, -7.5], "r²SCAN+rVV10": [4.0, 4.0, -24.7, -17.2, -12.0], "optB88-vdW": [3.22, 3.22, -16.4, -10.3, -6.1], "RPBE": [1.07, 1.07, 6.5, 8.5, 9.9], "log10_prefactor": 17.9}], "O2*": [{"step": "O2* → 2 O*", "note": "Its lowest proposed path had no saddle. Any further barrier is the height of a pose on that path over the lowest one.", "rev-vdW-DF2": [-5.12, 0.0, 13.0, 13.1, 13.1], "r²SCAN+rVV10": [-5.59, 0.0, 13.0, 13.1, 13.1], "optB88-vdW": [-5.11, 0.0, 13.0, 13.1, 13.1], "RPBE": [-4.73, 0.0, 13.0, 13.1, 13.1], "log10_prefactor": 13.1}, {"step": "O2* → O2(g)", "rev-vdW-DF2": [1.0, 1.0, 5.8, 7.5, 8.7], "r²SCAN+rVV10": [0.82, 0.82, 7.7, 9.1, 10.1], "optB88-vdW": [1.02, 1.02, 5.5, 7.3, 8.5], "RPBE": [0.36, 0.36, 12.6, 13.1, 13.1], "log10_prefactor": 16.3}], "CH3OH*": [{"step": "CH3OH* → CH3OH(g)", "rev-vdW-DF2": [0.76, 0.76, 8.6, 9.8, 10.7], "r²SCAN+rVV10": [0.92, 0.92, 6.9, 8.5, 9.5], "optB88-vdW": [0.78, 0.78, 8.4, 9.6, 10.5], "RPBE": [0.12, 0.12, 13.0, 13.1, 13.1], "log10_prefactor": 16.5}, {"step": "CH3OH* → CH3O* + H*", "rev-vdW-DF2": [-0.69, 0.74, 7.1, 8.1, 8.8], "r²SCAN+rVV10": [-0.77, 0.8, 6.4, 7.5, 8.3], "optB88-vdW": [-0.65, 0.78, 6.6, 7.7, 8.5], "RPBE": [-0.46, 0.84, 6.0, 7.2, 8.0], "bonds_at_the_saddle": "O–H 1.43 Å", "log10_prefactor": 14.6}, {"step": "CH3OH* → CH2OH* + H*", "rev-vdW-DF2": [-0.25, 0.66, 6.6, 7.5, 8.2], "r²SCAN+rVV10": [-0.35, 0.64, 6.7, 7.6, 8.3], "optB88-vdW": [-0.1, 0.77, 5.3, 6.5, 7.3], "RPBE": [0.07, 0.88, 4.2, 5.5, 6.5], "bonds_at_the_saddle": "C–H 1.50 Å", "log10_prefactor": 13.3}], "tmm*": [{"step": "tmm* → CH2C(CH)CH2* + H*", "rev-vdW-DF2": [0.2, 0.77, 6.4, 7.6, 8.4], "r²SCAN+rVV10": [0.14, 0.75, 6.6, 7.7, 8.5], "optB88-vdW": [0.34, 0.91, 5.0, 6.4, 7.4], "RPBE": [0.33, 0.88, 5.2, 6.6, 7.6], "bonds_at_the_saddle": "C–H 1.60 Å", "log10_prefactor": 14.4}, {"step": "tmm* + O* → CH2C(CH)CH2* + OH*", "rev-vdW-DF2": [0.93, 1.88, -5.0, -1.8, 0.5], "r²SCAN+rVV10": [0.95, 1.96, -5.8, -2.5, -0.1], "optB88-vdW": [1.04, 2.02, -6.5, -3.0, -0.6], "RPBE": [0.99, 1.97, -6.0, -2.6, -0.2], "bonds_at_the_saddle": "C–H 1.50 Å, H–O 1.24 Å", "log10_prefactor": 14.8}], "CO*": [{"step": "CO* → CO(g)", "rev-vdW-DF2": [2.03, 2.03, -5.3, -1.7, 0.8], "r²SCAN+rVV10": [2.22, 2.22, -7.3, -3.4, -0.6], "optB88-vdW": [1.99, 1.99, -4.8, -1.3, 1.1], "RPBE": [1.65, 1.65, -1.2, 1.7, 3.7], "log10_prefactor": 16.2}, {"step": "CO* → C* + O*", "rev-vdW-DF2": [-0.25, 2.03, -8.7, -5.1, -2.5], "r²SCAN+rVV10": [-0.44, 2.07, -9.1, -5.4, -2.8], "optB88-vdW": [-0.18, 2.13, -9.8, -5.9, -3.2], "RPBE": [0.21, 2.42, -12.9, -8.5, -5.4], "bonds_at_the_saddle": "C–O 1.77 Å", "log10_prefactor": 12.8}]}, "the_precursor_alone": {"about": "One dose and purge of the precursor on the clean face at 400 °C, in rev-vdW-DF2's simulation.", "gases_given_off_less_taken_up_per_nm2": {"CO(g)": 13, "H2(g)": 10, "Ru(tmm)(CO)3(g)": -4.3, "C2H2(g)": 2.2, "CH3CCH(g)": 0.023}, "left_on_each_nm2": {"C2*": 5.3, "CHC*": 0.43, "CH2CC*": 0.36, "CH*": 0.33, "C*": 0.052}, "one_of_its_routes": "Ru(tmm)(CO)3(g) → Ru(s) + C2H2(g) + 3 CO(g) + 2 H2(g) + C2*", "steps": [{"step": "Ru(tmm)(CO)3(g) → Ru(tmm)(CO)3*", "values": "as above"}, {"step": "Ru(tmm)(CO)3* → Ru(CH2C(CH)CH2)(CO)3* + H*", "values": "as above"}, {"step": "Ru(CH2C(CH)CH2)(CO)3* → Ru(CO)3* + CH2C(CH)CH2*", "values": "as above"}, {"step": "Ru(CO)3* → Ru(CO)2* + CO*", "values": "as above"}, {"step": "CH2C(CH)CH2* → CH2C(C)CH2* + H*", "values": "as above"}, {"step": "CH2C(C)CH2* → CH2C(C)CH* + H*", "values": "as above"}, {"step": "CH2C(C)CH* → CH2CC* + CH*", "values": "as above"}, {"step": "Ru(CO)2* → Ru(CO)* + CO*", "values": "as above"}, {"step": "CH2CC* → CH2C* + C*", "rev-vdW-DF2": [-0.57, 1.02, 2.2, 4.1, 5.4], "r²SCAN+rVV10": [-0.69, 1.01, 2.3, 4.1, 5.4], "optB88-vdW": [-0.57, 1.03, 2.1, 4.0, 5.3], "RPBE": [-0.53, 1.03, 2.1, 4.0, 5.3], "bonds_at_the_saddle": "C–C 2.02 Å", "log10_prefactor": 13.1}, {"step": "Ru(CO)* → Ru* + CO*", "values": "as above"}, {"step": "CH2C* → CHC* + H*", "rev-vdW-DF2": [-0.1, 0.81, 6.2, 7.5, 8.4], "r²SCAN+rVV10": [-0.18, 0.77, 6.6, 7.8, 8.7], "optB88-vdW": [0.03, 0.94, 4.8, 6.3, 7.4], "RPBE": [0.05, 0.93, 4.9, 6.4, 7.4], "bonds_at_the_saddle": "C–H 1.48 Å", "log10_prefactor": 14.6}, {"step": "CHC* → C2* + H*", "values": "as above"}, {"step": "CO* → CO(g)", "times": "3", "values": "as above"}, {"step": "C* + H* → CH*", "rev-vdW-DF2": [-0.05, 0.79, 4.9, 6.4, 7.5], "r²SCAN+rVV10": [0.04, 0.86, 4.2, 5.8, 7.0], "optB88-vdW": [-0.11, 0.79, 5.0, 6.4, 7.5], "RPBE": [-0.12, 0.78, 5.1, 6.6, 7.6], "bonds_at_the_saddle": "C–H 1.62 Å", "log10_prefactor": 13.4}, {"step": "2 CH* → C2H2*", "values": "as above"}, {"step": "C2H2* → C2H2(g)", "rev-vdW-DF2": [3.22, 3.22, -17.1, -11.2, -7.1], "r²SCAN+rVV10": [3.5, 3.5, -20.1, -13.7, -9.2], "optB88-vdW": [3.0, 3.0, -14.8, -9.3, -5.5], "RPBE": [2.42, 2.42, -8.7, -4.2, -1.1], "log10_prefactor": 17.1}, {"step": "2 H* → H2*, with no saddle by assumption", "times": "2", "values": "as above"}, {"step": "H2* → H2(g)", "times": "2", "values": "as above"}, {"step": "Ru* → Ru(s)", "values": "as above"}]}, "by_thermodynamics": {"about": "Each reactant's most favourable overall reaction by itself or with the film, whatever its rate, among the calculated solids and this network's gases, by rev-vdW-DF2's free energy at 300 °C.", "Ru(tmm)(CO)3": {"reaction": "Ru(tmm)(CO)3(g) → Ru(s) + 4 C(s) + 3/2 CO2(g) + 3/2 CH4(g)", "electronic energy, and free energy at 200, 300 and 400 °C with each gas at 1 bar, in eV": {"rev-vdW-DF2": [-3.36, -4.34, -4.53, -4.72], "r²SCAN+rVV10": [-3.42, -4.4, -4.59, -4.78], "optB88-vdW": [-3.28, -4.26, -4.45, -4.64], "RPBE": [-2.65, -3.63, -3.83, -4.01]}, "agreement": "The functionals agree on the sign at 300 °C, where they differ by up to 0.76 eV, or 17% of its mean size."}, "O2": {"reaction": "Ru(s) + O2(g) → RuO2(s)", "electronic energy, and free energy at 200, 300 and 400 °C with each gas at 1 bar, in eV": {"rev-vdW-DF2": [-3.52, -2.56, -2.37, -2.18], "r²SCAN+rVV10": [-3.73, -2.77, -2.58, -2.4], "optB88-vdW": [-3.79, -2.83, -2.64, -2.45], "RPBE": [-2.5, -1.54, -1.35, -1.16]}, "agreement": "The functionals agree on the sign at 300 °C, where they differ by up to 1.29 eV, or 58% of its mean size."}, "CH3OH": {"reaction": "CH3OH(g) → 1/4 CO2(g) + 3/4 CH4(g) + 1/2 H2O(g)", "electronic energy, and free energy at 200, 300 and 400 °C with each gas at 1 bar, in eV": {"rev-vdW-DF2": [-0.68, -0.99, -1.04, -1.09], "r²SCAN+rVV10": [-0.7, -1.01, -1.06, -1.11], "optB88-vdW": [-0.68, -0.99, -1.04, -1.1], "RPBE": [-0.78, -1.09, -1.15, -1.2]}, "agreement": "The functionals agree on the sign at 300 °C, where they differ by up to 0.11 eV, or 10% of its mean size."}}, "decomposition_in_the_gas": {"method": "Single points in Gaussian bases in our DFT code, on PBE0-D3(BJ) structures, for the single steps that a search with the learned potential OrbMol-v2 found likeliest. Saddles have transition-state theory's rates, and bonds that break without one a ceiling, from rejoining at every collision. The rates are for 10 Pa of the vapour in 100 Pa of N2, and are forward ones alone, so less is lost where the products rejoin. Surfaces, chains and routes of several steps aren't counted, and can be far faster. Against 5 measured rates of silanes' and aluminium alkyls' eliminations at high pressure, the rates were off by a mean factor of 18.1 in ωB97M-V, 19.8 in PBE0-D3(BJ) and 86.0 in r²SCAN-D4. As free-energy barriers, in ωB97M-V, 8 differences between them of over 0.2 eV (0.68 on average) were 29% off, and 100% had the right sign. So ωB97M-V missed our pass mark (tenfold, with differences under 50% off and 85% right in sign). No transition metal's rate was checked, nor the slowing at low pressure. These rates aren't in the simulation.", "Ru(tmm)(CO)3": {"fastest_at_400_°C": "Ru(tmm)(CO)3 → Ru(tmm)(CO)2 + CO", "log10 of a ceiling on the calculated channels' forward rate per second at 200, 300 and 400 °C": {"ωB97M-V": [-0.9, 2.5, 4.6], "PBE0-D3(BJ)": [-3.2, 0.6, 3.2], "r²SCAN-D4": [-3.7, 0.2, 2.9], "ωB97M(2)": [-2.6, 1.1, 3.6], "CCSD(T)": [-1.5, 2.0, 4.3]}}, "O2": {"fastest_at_400_°C": "O2 → 2 O", "log10 of a ceiling on the calculated channels' forward rate per second at 200, 300 and 400 °C": {"ωB97M-V": [-48.3, -38.7, -32.0], "PBE0-D3(BJ)": [-49.1, -39.4, -32.5], "r²SCAN-D4": [-51.4, -41.2, -34.1], "ωB97M(2)": [-47.9, -38.4, -31.7], "CCSD(T)": [-45.8, -36.6, -30.2]}}, "CH3OH": {"fastest_at_400_°C": "CH3OH → CH3 + OH", "log10 of a ceiling on the calculated channels' forward rate per second at 200, 300 and 400 °C": {"ωB97M-V": [-27.2, -20.1, -15.0], "PBE0-D3(BJ)": [-26.3, -19.3, -14.4], "r²SCAN-D4": [-24.5, -17.9, -13.2], "ωB97M(2)": [-27.5, -20.3, -15.2], "CCSD(T)": [-26.8, -19.7, -14.8]}}}}, "simulated_growth": {"about": "Simulated every 25 °C. Growth is the metal's atoms a nm² in the last cycle, and counts from 0.15. It's unlimited, as in chemical vapour deposition, if it's over 30 or if a dose of the precursor by itself still deposits over a quarter as much after 200 to 1,900 s of it, on the shared steps, which lack any traps or routes that this cycle's add. That deposit may then still be changing, by tenfold or more. What one reactant deposits otherwise is named at about that share, and etching is a net loss of the metal. Such rates assume an endless supply of gas. Self-limited growth needn't be saturated, since the cycle may clear the residues that stop a reactant by itself. A window is where growth is self-limited, the metal's share of the deposit is within 9 at.% of the film's, the precursor doesn't go on depositing with its residues, and no foreign solid is named. One is named only if it's favoured at the end of every dose (in unlimited growth, of the precursor's), among the elements and the incomplete set of compounds, nearly all binary, that were calculated. The face also has to hold over one atom a nm² of each of its foreign elements, even if only in whole ligands, so a solid may be favoured within a window too. Of several, the one that gains most for each of its atoms is named, though another may be more stable. All four functionals put every checked deposition from a halide, a carbonyl or RuO4 too far uphill, by about half of its enthalpy's mean size, so a lack of growth, or etching, may be false even where they agree.", "doubt": "The precursor's carbon has no sink in the model's main runs, so any that stays shuts the face, and limits the growth by assumption. A lack of deposition by the precursor alone, or a window's upper end, is therefore no sign that it's stable. In the other limit, if its carbon can also become graphite with no barrier, which may be too easy, the precursor alone first goes on depositing at 300 °C in rev-vdW-DF2. Only bare C atoms and chains become graphite, so any other fragments can jam the face, and delay that by over 100 K. RuO2 leaves as fast as its vapour pressure in the model allows at 500 °C in RPBE. That rate is an upper bound, and the pressure can be several powers of ten off, so any etching, onset or end of growth there is unsure.", "rev-vdW-DF2": {"outcomes": {"50 °C": "no growth of Ru, with solid C favoured", "75 to 375 °C": "self-limited growth", "400 °C": "self-limited growth; the precursor by itself deposits more if its residues can form RuC (which is unstable to its elements at 300 °C, and so stands for an impure film)", "425 to 650 °C": "unlimited growth, with solid C favoured; the precursor by itself deposits more if its residues can form RuC (which is unstable to its elements at 300 °C, and so stands for an impure film)"}, "°C": [100, 150, 200, 250, 300, 350, 400], "Ru in a cycle": [0.73, 3.5, 3.7, 3.9, 3.6, 2.9, 2.9], "Ru from the precursor alone, with no sink for its carbon": [0, 0, 0, 0, 0.01, 0.12, 0.43], "the same if its residues can form solids": [0, 0, 0.0057, 0, 0.0053, 0.26, 1.4], "Ru from the precursor alone, if its residues can form solids, and its carbon graphite, with no barrier": [0.018, 0, 0, 0, 5.3, 5.5, 9.0], "C left in broken ligands by its first dose": [8.2, 15, 16, 15, 15, 14, 13], "at_50_°C_where_the_cycles_give_no_growth": {"left_on_each_nm2": {"O*": 16, "CHCC*": 4.4, "H*": 4.0, "CH3CC*": 0.43}}}, "r²SCAN+rVV10": {"outcomes": {"50 to 75 °C": "no growth of Ru, with solid C favoured", "100 to 400 °C": "self-limited growth", "425 °C": "self-limited growth; the precursor by itself deposits more if its residues can form RuC (which is unstable to its elements at 300 °C, and so stands for an impure film)", "450 to 650 °C": "unlimited growth, with solid C favoured; the precursor by itself deposits more if its residues can form RuC (which is unstable to its elements at 300 °C, and so stands for an impure film)"}, "°C": [100, 150, 200, 250, 300, 350, 400], "Ru in a cycle": [0.4, 1.8, 3.7, 3.9, 3.9, 3.4, 2.7], "Ru from the precursor alone, with no sink for its carbon": [0.014, 0, 0, 0, 0, 0.042, 0.21], "the same if its residues can form solids": [0.014, 0, 0, 0, 0, 0.067, 0.51], "Ru from the precursor alone, if its residues can form solids, and its carbon graphite, with no barrier": [0.015, 0, 0, 0, 0.0056, 5.4, 6.0], "C left in broken ligands by its first dose": [7.9, 11, 16, 16, 15, 15, 14], "at_75_°C_where_the_cycles_give_no_growth": {"left_on_each_nm2": {"O*": 16, "H*": 7.0, "CHCC*": 3.9, "CH3CC*": 0.83}}}, "optB88-vdW": {"outcomes": {"50 to 75 °C": "no growth of Ru, with solid RuO2 favoured", "100 to 325 °C": "self-limited growth", "350 °C": "unlimited growth, with solid C favoured", "375 to 650 °C": "unlimited growth, with solid C favoured; the precursor by itself deposits more if its residues can form RuC (which is unstable to its elements at 300 °C, and so stands for an impure film)"}, "°C": [100, 150, 200, 250, 300, 350, 400], "Ru in a cycle": [1.2, 3.7, 3.7, 3.9, 3.7, 3.0, 2.9], "Ru from the precursor alone, with no sink for its carbon": [0, 0, 0, 0.0052, 0.024, 0.96, 3.9], "the same if its residues can form solids": [0, 0, 0.006, 0, 0.047, 1.1, 6.3], "Ru from the precursor alone, if its residues can form solids, and its carbon graphite, with no barrier": [0, 0, 0, 0, 5.2, 5.5, 10], "earlier_cycles_that_did_grow_where_the_last_doesn't,_if_ten_or_more": {"75 °C": 16}, "C left in broken ligands by its first dose": [8.3, 16, 15, 15, 15, 14, 12], "at_75_°C_where_the_cycles_give_no_growth": {"left_on_each_nm2": {"O*": 16, "CHCC*": 4.0, "RuO(tmm)*": 0.59}}}, "RPBE": {"outcomes": {"50 to 100 °C": "no growth of Ru, with solid C favoured", "125 °C": "no growth of Ru, with solid RuO2 favoured", "150 to 450 °C": "self-limited growth", "475 to 650 °C": "etching"}, "°C": [100, 150, 200, 250, 300, 350, 400], "Ru in a cycle": [0, 2.4, 2.2, 1.9, 1.4, 0.54, 0.92], "Ru from the precursor alone, with no sink for its carbon": [0, 0, 0, 0, 0, 0, 0], "Ru from the precursor alone, if its residues can form solids, and its carbon graphite, with no barrier": [0, 0, 5.4, 58, 910, 3600, 4700], "C left in broken ligands by its first dose": [5.5, 9.5, 9.1, 7.7, 5.0, 4.2, 4.2], "at_125_°C_where_the_cycles_give_no_growth": {"left_on_each_nm2": {"O*": 15, "RuO(tmm)*": 2.4}}}, "rev-vdW-DF2, if every adsorbate crowds every other": {"50 to 175 °C": "no growth of Ru, with solid RuO2 favoured", "200 to 250 °C": "no growth of Ru, with solid C favoured", "275 to 300 °C": "no growth of Ru, with solid RuO2 favoured", "325 °C": "no growth of Ru, with solid RuO2 favoured; the precursor by itself deposits more if its residues can form RuC (which is unstable to its elements at 300 °C, and so stands for an impure film)", "350 °C": "self-limited growth", "375 to 450 °C": "unlimited growth, with solid C favoured; the precursor by itself deposits more if its residues can form RuC (which is unstable to its elements at 300 °C, and so stands for an impure film)", "475 to 500 °C": "no growth of Ru, with solid RuO2 favoured; the precursor by itself deposits more if its residues can form RuC (which is unstable to its elements at 300 °C, and so stands for an impure film)", "525 to 625 °C": "etching; the precursor by itself deposits more if its residues can form RuC (which is unstable to its elements at 300 °C, and so stands for an impure film)", "650 °C": "unlimited growth, with solid C favoured; the precursor by itself deposits more if its residues can form RuC (which is unstable to its elements at 300 °C, and so stands for an impure film)"}}, "one_simulated_cycle": {"about": "Cycle 3 of rev-vdW-DF2's simulation at 225 °C, on each nm². Only the largest amounts are given.", "doses": [{"dose": "Ru(tmm)(CO)3", "gases_given_off_less_taken_up": {"CO(g)": 21, "H2(g)": 9.0, "Ru(tmm)(CO)3(g)": -3.9}, "left_after_its_purge": {"CHCC*": 5.1, "O*": 4.0, "CH*": 0.34}}, {"dose": "O2", "gases_given_off_less_taken_up": {"O2(g)": -22, "CO2(g)": 16, "H2(g)": 2.7, "H2O(g)": 0.039}, "left_after_its_purge": {"O*": 16}}, {"dose": "CH3OH", "gases_given_off_less_taken_up": {"H2(g)": 58, "CH3OH(g)": -29, "CO2(g)": 12, "CO(g)": 8.2, "H2O(g)": 0.014}, "left_after_its_purge": {"CO*": 9.0, "O*": 4.0}}]}, "simulated_window_up_to_400_°C": {"rev-vdW-DF2": "75 to 375 °C", "r²SCAN+rVV10": "100 to 400 °C", "optB88-vdW": "100 to 325 °C", "RPBE": "150 to 400 °C", "agreement": "All have one, and share 150 to 325 °C.", "rev-vdW-DF2, if every adsorbate crowds every other": "350 °C", "what the precursor's own deposition leaves of each window if its carbon can also become graphite with no barrier": {"rev-vdW-DF2": "75 to 275 °C", "r²SCAN+rVV10": "100 to 300 °C", "optB88-vdW": "100 to 275 °C", "RPBE": "150 to 175 °C"}, "caveat": "Within rev-vdW-DF2's window, a long dose of the precursor by itself favours solid C. It might go on decomposing on that solid, which the model can't show, so a real window may end far lower.", "solids_within_a_cycle": "At 225 °C rev-vdW-DF2 favours solid C after Ru(tmm)(CO)3, by 1.01 eV an atom; and RuO2 after O2, by 0.74 eV an atom; and C after CH3OH, by 0.26 eV an atom. The model keeps such atoms on top, for another dose to remove, so a real film may be less pure, or that solid.", "self-limited growth, without the window's other conditions": {"rev-vdW-DF2": "75 to 400 °C", "r²SCAN+rVV10": "100 to 400 °C", "optB88-vdW": "100 to 325 °C", "RPBE": "150 to 400 °C"}}}